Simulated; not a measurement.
{"material": "amorphous In₅₈Zn₂₅Si₁₇ oxide", "family": "amorphous oxide semiconductors", "design": {"base": "In", "second": "Zn", "second_percent": 25, "third": "Si", "third_percent": 17, "fourth": null, "fourth_percent": 0}, "nominal_atomic_percent": {"In": 23.58, "O": 59.35, "Si": 6.91, "Zn": 10.16}, "method": "One cell of this glass, which learned potentials quenched from the melt and DFT then relaxed. One cell's values scatter about the glass's. Springs kept the hot anions from pairing. So fast a quench leaves more disorder than a real glass has, and the composition may really crystallise or unmix. VASP then calculated the cells in r²SCAN+rVV10 at one k-point, without spin. A cell counts as relaxed if no force is over 0.15 eV/Å. A learned potential proposes how the ions follow a strain or a field, and directions in which it slides are pinned. That can leave one cell's modulus a fifth too high. The moduli are Voigt's averages, an upper bound. Neighbours are counted within 1.32 times the cation's usual distance to its three nearest anions, and their means are over the cations. The mean bond length averages each kind of bond's median. The formation energy is from the elements' crystals and molecules, whose runs had their own cutoff and k-meshes, with no correction. The electrons' responses are plain r²SCAN's. The spectrum is of independent electrons on a finer mesh, with the empty bands raised by HSE06's shift. Tauc's line is fitted where α is 30,000 to 200,000 per cm, and no gap is given where it ends well below the cells' lowest transitions. The index is at 633 nm, from ε∞ in a finite field, with that spectrum's dispersion.", "check_against_measurements": {"summary": "Against measurements on dense films and bulk glasses of oxides and oxynitrides, this method's mean error, and its root-mean-square error in a change, were: density 1% low and 5% (45 cases); Young's modulus 18% low and 21% (29 cases); index 1% high and 3% (34 cases); dielectric constant κ 3% low and 37% (76 cases); Tauc gap 13% low and 23% (31 cases, and 1 with no value). Over amorphous materials of all sorts, they were 1% high and 2% for 50 bond lengths, and 1% high and 13% for 53 coordination numbers. No formation energy or thermal conductivity was compared.", "properties": {"density": {"bar": "met", "least_change_taken_as_resolved": "12%"}, "Young's modulus": {"bar": "missed, with an error in a change of 21% (23% among films), against a bar of 11% and 64% for predicting no change", "least_change_taken_as_resolved": "26%"}, "refractive index": {"bar": "missed, with an error in a change of 4.1% among films, against a bar of 3.5% and 19% for predicting no change", "least_change_taken_as_resolved": "7%"}, "dielectric constant κ": {"bar": "missed, with an error in a change of 37% (45% among films), against a bar of 15% and 90% for predicting no change", "least_change_taken_as_resolved": "57%"}, "mean bond length": {"bar": "missed, with an error in a change of 2.7% among films, against a bar of 2% and 22% for predicting no change", "least_change_taken_as_resolved": "4%"}, "mean coordination number": {"bar": "missed, with an error in a change of 13% (15% among films), against a bar of 10% and 69% for predicting no change", "least_change_taken_as_resolved": "17%"}}}, "atoms_in_the_cell": {"In": 24, "O": 61, "Si": 7, "Zn": 11}, "density_g_per_cm3": 5.97, "youngs_modulus_gpa": 92.269, "mean_coordination": 4.976, "mean_bond_length_angstrom": 2.047, "formation_energy_ev_per_atom": -1.996, "bulk_modulus_gpa": 103.72, "shear_modulus_gpa": 34.13, "failures": [], "structure_from_the_learned_potential": {"cubic_cell_side_angstrom": 10.925, "positions_angstrom": {"In": [[8.215, 10.872, 7.963], [3.18, 2.913, 7.29], [5.568, 1.753, 8.986], [8.071, 7.454, 0.312], [9.897, 4.533, 6.886], [1.93, 4.879, 0.827], [5.68, 8.724, 3.127], [0.257, 7.921, 2.437], [4.332, 5.295, 8.947], [3.773, 3.365, 3.554], [4.282, 0.237, 5.567], [3.187, 10.226, 8.742], [5.506, 5.562, 5.34], [3.438, 8.04, 0.388], [0.436, 0.434, 7.048], [3.345, 1.98, 0.673], [5.541, 5.163, 1.375], [0.153, 2.143, 1.843], [5.777, 8.293, 8.013], [8.988, 7.73, 7.955], [0.212, 9.808, 10.195], [5.771, 10.294, 0.155], [0.092, 2.086, 9.523], [8.786, 10.553, 1.321]], "O": [[6.858, 1.287, 6.742], [1.936, 8.688, 9.881], [4.679, 7.483, 4.546], [7.091, 3.243, 8.458], [4.121, 3.21, 9.246], [7.629, 8.028, 3.74], [1.48, 3.251, 3.115], [4.339, 9.84, 1.795], [4.235, 0.635, 10.345], [9.924, 8.088, 6.021], [1.612, 7.38, 5.448], [7.714, 5.54, 4.584], [1.465, 2.815, 0.164], [4.132, 9.308, 6.996], [5.724, 3.639, 6.234], [1.551, 6.168, 2.5], [5.415, 6.336, 7.399], [4.587, 7.072, 1.852], [7.131, 2.175, 3.605], [6.827, 0.184, 9.453], [4.809, 1.831, 2.329], [3.338, 5.078, 4.778], [9.744, 1.325, 8.015], [7.109, 9.087, 1.275], [1.248, 9.483, 6.857], [3.69, 3.999, 1.371], [2.688, 4.955, 7.689], [8.938, 10.771, 5.167], [0.364, 7.032, 7.779], [7.0, 0.751, 1.352], [9.892, 8.678, 0.8], [0.369, 4.523, 5.412], [10.672, 9.444, 3.686], [5.458, 4.639, 3.392], [9.726, 0.793, 2.82], [1.192, 2.389, 7.1], [5.865, 10.371, 4.48], [3.307, 2.124, 5.197], [7.449, 9.111, 6.991], [8.448, 3.252, 6.07], [2.028, 8.899, 1.864], [2.971, 6.18, 10.36], [9.908, 3.405, 0.215], [9.75, 9.526, 8.694], [5.89, 5.613, 10.298], [3.038, 10.028, 4.131], [2.209, 0.646, 1.96], [1.363, 0.37, 9.086], [4.072, 0.964, 7.57], [7.637, 6.094, 1.923], [7.413, 7.858, 9.365], [10.543, 4.111, 8.815], [8.715, 5.548, 10.411], [8.445, 5.791, 7.563], [10.331, 0.625, 0.212], [0.338, 5.798, 10.729], [9.666, 3.699, 2.854], [4.68, 8.917, 9.793], [0.405, 0.837, 4.938], [9.835, 6.553, 3.266], [6.754, 3.339, 1.201]], "Si": [[8.219, 6.539, 3.427], [0.547, 8.067, 6.487], [6.415, 2.049, 2.153], [10.227, 10.893, 4.15], [10.116, 4.761, 10.239], [2.853, 10.191, 2.516], [7.047, 2.936, 6.844]], "Zn": [[7.236, 0.719, 4.843], [8.337, 8.913, 5.263], [1.222, 2.628, 5.039], [1.486, 6.75, 9.245], [8.478, 4.147, 1.38], [3.376, 6.439, 3.361], [8.226, 3.672, 4.168], [3.247, 8.454, 5.477], [0.188, 4.923, 3.483], [1.959, 5.528, 6.036], [7.27, 5.206, 8.992]]}}, "structure_relaxed_by_dft": {"cubic_cell_side_angstrom": 10.894, "positions_angstrom": {"In": [[8.199, 10.835, 7.932], [3.18, 2.921, 7.265], [5.552, 1.735, 8.96], [8.024, 7.419, 0.313], [9.88, 4.498, 6.871], [1.922, 4.867, 0.832], [5.653, 8.694, 3.114], [0.251, 7.896, 2.427], [4.326, 5.286, 8.937], [3.756, 3.353, 3.54], [4.287, 0.242, 5.555], [3.172, 10.193, 8.716], [5.485, 5.544, 5.325], [3.418, 8.017, 0.386], [0.438, 0.443, 7.025], [3.343, 1.991, 0.643], [5.526, 5.158, 1.382], [0.166, 2.12, 1.843], [5.758, 8.266, 7.986], [8.964, 7.7, 7.933], [0.216, 9.771, 10.17], [5.758, 10.25, 0.15], [0.088, 2.083, 9.504], [8.76, 10.512, 1.315]], "O": [[6.818, 1.27, 6.725], [1.931, 8.652, 9.836], [4.668, 7.463, 4.547], [7.075, 3.222, 8.443], [4.12, 3.206, 9.233], [7.603, 8.011, 3.719], [1.493, 3.255, 3.086], [4.316, 9.82, 1.784], [4.219, 0.619, 10.311], [9.877, 8.052, 5.989], [1.594, 7.358, 5.383], [7.693, 5.527, 4.594], [1.465, 2.816, 0.152], [4.118, 9.284, 6.972], [5.683, 3.622, 6.238], [1.55, 6.162, 2.49], [5.407, 6.303, 7.382], [4.573, 7.061, 1.855], [7.107, 2.171, 3.595], [6.827, 0.18, 9.435], [4.782, 1.813, 2.319], [3.332, 5.055, 4.78], [9.709, 1.339, 7.99], [7.075, 9.042, 1.283], [1.244, 9.457, 6.81], [3.69, 3.998, 1.361], [2.665, 4.963, 7.697], [8.936, 10.752, 5.194], [0.37, 6.997, 7.728], [6.98, 0.734, 1.352], [9.853, 8.646, 0.794], [0.365, 4.513, 5.388], [10.649, 9.408, 3.693], [5.456, 4.609, 3.392], [9.69, 0.778, 2.818], [1.187, 2.401, 7.09], [5.858, 10.342, 4.453], [3.302, 2.116, 5.184], [7.417, 9.085, 6.966], [8.42, 3.229, 6.053], [2.006, 8.889, 1.847], [2.968, 6.156, 10.339], [9.884, 3.401, 0.219], [9.739, 9.497, 8.653], [5.885, 5.623, 10.28], [3.027, 10.017, 4.118], [2.179, 0.662, 1.936], [1.359, 0.369, 9.058], [4.054, 0.965, 7.551], [7.61, 6.057, 1.928], [7.394, 7.857, 9.335], [10.53, 4.109, 8.795], [8.686, 5.54, 10.381], [8.436, 5.764, 7.547], [10.302, 0.62, 0.217], [0.337, 5.804, 10.709], [9.653, 3.671, 2.849], [4.667, 8.881, 9.759], [0.424, 0.849, 4.917], [9.808, 6.527, 3.257], [6.723, 3.322, 1.183]], "Si": [[8.193, 6.518, 3.426], [0.536, 8.041, 6.438], [6.389, 2.034, 2.143], [10.207, 10.863, 4.148], [10.088, 4.76, 10.215], [2.833, 10.179, 2.501], [7.018, 2.918, 6.829]], "Zn": [[7.234, 0.718, 4.825], [8.294, 8.893, 5.24], [1.221, 2.639, 5.019], [1.494, 6.703, 9.192], [8.45, 4.129, 1.386], [3.351, 6.432, 3.364], [8.212, 3.66, 4.155], [3.222, 8.439, 5.457], [0.195, 4.915, 3.47], [1.951, 5.52, 6.028], [7.245, 5.178, 8.961]]}}, "run_times": ["melt and quench on the learned potential PET-MAD-S 1.6 (with VASP's single points, to correct its pressure), 6 runs (101 to 103 atoms): 2,978 to 5,564 s each on 16 vCPUs (AMD EPYC).", "r²SCAN+rVV10 relaxation in VASP, 6 runs (101 to 103 atoms): 1,010 to 3,454 s each on 16 vCPUs (AMD EPYC).", "r²SCAN response to a field in VASP, 4 runs (101 to 103 atoms): 2,824 to 3,582 s each on 16 vCPUs (AMD EPYC).", "r²SCAN+rVV10 force constants in VASP, 4 runs (101 to 103 atoms): 1,322 to 2,071 s each on 16 vCPUs (AMD EPYC, Intel Xeon).", "r²SCAN+rVV10 elastic constants in VASP, 6 runs (101 to 103 atoms): 2,487 to 3,303 s each on 16 vCPUs (AMD EPYC).", "HSE06 levels in VASP, 4 runs (101 to 103 atoms): 297 to 350 s each on 16 vCPUs (AMD EPYC).", "r²SCAN optical spectrum in VASP, 4 runs (101 to 103 atoms): 1,539 to 2,044 s each on 16 vCPUs (AMD EPYC, Intel Xeon)."]}